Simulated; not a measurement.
{"formula": "C7H13NO4", "space_group": "Pc", "property": "spin–orbit splittings at the band edges", "method": {"name": "r²SCAN with spin–orbit coupling", "program": "dft", "known_error": "In our tests on 11 semiconductors with no atom heavier than tellurium, r²SCAN's split-off energies were typically 5% under the measured ones (in Carrier and Wei, arXiv:cond-mat/0403409), while its gaps are usually too narrow, and its spin splittings have had only one test against measurement (Sakano et al., arXiv:1205.3005)."}, "notes": ["The bands, and so the gap, were made self-consistent with spin–orbit coupling, with no atom moved.", "Coordinates of k are in the reciprocal axes of the conventional cell.", "The remaining notes are on the crystal's structure and ground state.", "In a crystal of molecules, the gap in r²SCAN+rVV10 was typically 35 to 45% narrower than by G₀W₀ in our tests."], "structure": {"cell": {"a": 7.155, "b": 6.902, "c": 8.997, "beta": 118.18}, "sites": [["C", "2a", 0, 0.0335, 0], ["C", "2a", 0.1093, 0.226, 0.0779], ["C", "2a", 0.2724, 0.201, 0.5507], ["C", "2a", 0.3072, 0.2677, 0.0593], ["C", "2a", 0.4588, 0.0966, 0.1122], ["C", "2a", 0.7065, 0.3828, 0.5109], ["C", "2a", 0.8528, 0.4489, 0.0897], ["H", "2a", 0.1581, 0.2148, 0.2123], ["H", "2a", 0.1927, 0.3016, 0.4457], ["H", "2a", 0.2082, 0.2184, 0.8172], ["H", "2a", 0.3915, 0.2751, 0.6641], ["H", "2a", 0.3905, 0.3897, 0.142], ["H", "2a", 0.5, 0.0502, 0.2406], ["H", "2a", 0.6028, 0.1392, 0.1076], ["H", "2a", 0.5435, 0.435, 0.4609], ["H", "2a", 0.7276, 0.3161, 0.4103], ["H", "2a", 0.7335, 0.2761, 0.6085], ["H", "2a", 0.8502, 0.0265, 0.0046], ["H", "2a", 0.9428, 0.4568, 0.9056], ["H", "2a", 0.966, 0.0171, 0.8683], ["O", "2a", 0.127, 0.1228, 0.6004], ["O", "2a", 0.2542, 0.3291, 0.8936], ["O", "2a", 0.3647, 0.0595, 0.4954], ["O", "2a", 0.8679, 0.3701, 0.219], ["N", "2a", 0.9615, 0.3861, 0.0116]], "relaxed_in": "r²SCAN+rVV10", "starting_structure": "a measured one from the Crystallography Open Database"}, "values": {"r²SCAN_gap_without_the_coupling_eV": 5.48, "r²SCAN_gap_with_the_coupling_eV": 5.48, "valence_top_at": "near k = (0.5, 0.5, −0.17)", "conduction_bottom_at": "zone-boundary point k = (0, 0.5, 0)", "valence_spin_splitting_meV": 1, "conduction_spin_splitting_meV": 0, "conduction_spin_splitting_coefficient_α_eV_Å": "under 0.05"}, "ground_state": {"method": "r²SCAN+rVV10", "program": "dft", "energy_above_hull_meV_per_atom": 185, "magnetic_order": "none"}, "notes_on_the_results": {"notes": ["Without the coupling, neither edge is a threefold level that lies clear of the other bands, so no split-off energy is given.", "Spins at the valence edge: the band's two branches lie within 1 meV of each other. The edge lies 0.132 Å⁻¹ from the zone-boundary point k = (0.5, 0.5, 0), where time reversal makes them meet, and 2.7 meV higher than the band there. That is more than the splitting, so the edge has been moved by something else, and no linear coefficient describes it.", "Spins at the conduction edge: the band's two branches lie within 1 meV of each other. Near the zone-boundary point k = (0, 0.5, 0) they have no splitting that is linear in k, or one with a coefficient under 0.05 eV Å.", "The remaining notes are on the crystal's structure and ground state.", "Its volume ends 8% smaller than in the measured structure from which it began. The calculation leaves out thermal and zero-point expansion."]}, "run_times": {"this_property": ["r²SCAN single point (50 atoms, 24 k-points): 29 s on 4 vCPUs (Intel Xeon).", "r²SCAN single point (50 atoms, 96 k-points): 15 s on 16 vCPUs (Intel Xeon).", "r²SCAN single point with band energies, 3 runs (50 atoms, 24 k-points): from 16 s (bands at 19 k-points) to 35 s (bands at 84 k-points) on 16 vCPUs (Intel Xeon), summing to 72 s.", "r²SCAN+SOC single point with band energies (50 atoms, 24 k-points, with a search for the band edges over many further k-points): 2.6 min on 16 vCPUs (Intel Xeon).", "Together these used 68 vCPU-minutes."]}}